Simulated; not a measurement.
{"film": "organosilicate glass (SiCOH) with one methyl group to three Si", "gas": "He", "method": "Plane-wave PAW DFT in VASP 6.6.1, at Γ, in fixed periodic cells with one neutral molecule or atom of the gas. The learned potential PET-MAD-S 1.6, with D3, proposed the sites and paths, and chose the optimiser's steps. Any structure here was then relaxed on r²SCAN+rVV10's own forces, with a cutoff of 400 eV and VASP's standard PAW datasets for most non-metals. Those settings also gave the vibrations, and leave multiple bonds such as N₂'s about 1% too long. Energies are single points at those structures, with more accurate datasets and a cutoff of 600 eV, in r²SCAN+rVV10, rev-vdW-DF2, PBE0-D3(BJ) and r²SCAN. The last lacks long-range dispersion, and any of them may prefer another site or path than the first's. Spin is assumed to be absent. Energies have no zero-point or thermal term, unless they say so.", "cells": "The film is modelled by 5 periodic cells, with no surface, which were chosen from 12 for a low energy and a wide gap. Each was built from chosen groups, with no dangling bond, by Wooten, Winer and Weaire's bond switching on our own rough springs, at a chosen 1.72 g/cm³, so its chemistry is assumed, and a deposited film has more defects. The learned potential PET-MAD-S 1.6 then relaxed each, with or without a brief anneal, and kept whichever of 60 or more local disturbances lowered it, and r²SCAN+rVV10 relaxed it to zero stress. This case tried 5 of them, with their atoms relaxed again in VASP.", "check_against_measurements": "This case has no verdict of its own. r²SCAN+rVV10's medians, with zero-point energy, were compared with measurements by marks that were set beforehand. Plain, melt-quenched amorphous SiO₂ passes, against silica glass. For He, Ne, H₂, O₂, Ar and N₂ the barriers to diffusion are off by 0.11 eV (14%) on average, and the permeabilities, at 200 to 1,000 °C, by a factor of 5. With Kr too, the permeabilities' activation energies are off by 0.16 eV (19%). Ar's barriers are too high, and O₂'s and N₂'s too low. SiO₂ of ordinary density that was built by bond switching is too open: its permeabilities are about 30 times too high, and their activation energies just miss their mark of 25%. A looser set of four barriers to diffusion, whose real films may differ from these cells, is off by 44%, and misses its mark of 35%. He's in amorphous ZrSiO₄ is within 1%, and water's is too low by under 10% in SiO₂ and by about a quarter in porous SiCOH, but H₂'s in hydrogenated carbon is six times too high. Against membranes that probably have pores or defects, with no mark, the activation energies of He and H₂ in SiC:H are six to eight times too high, and in the most methylated SiCOH, He's is about 20% too high and CO₂'s a third of the measured one. So a deposited film may pass a gas far more easily than these cells do.", "known_errors": "These are of the barrier to permeation in r²SCAN+rVV10, with percentages of the values' mean size. A case's cells scatter by 0.42 eV (37%) on average, as a standard deviation, so a median of five is itself rough. In cells of 22 films, nearly all of light elements, eight k-points or single points in a second code (our DFT code) each moved it by under 0.01 eV (under 1%) on average. Relaxing at the final settings moved it by 0.02 eV (1%), mostly through one cell that fell by a fifth. In the learned potential, eight copies of the cell with one molecule lowered it by 0.04 eV (3%) on average, and by up to 0.12 eV, in the 20 that converged. A harder search from another seed gave the same value, to 0.03 eV, in 24 of 28 cells, a lower one in two, a higher one in one, and no path in one. ", "film_alone": {"atoms_in_a_cell": {"Si": 30, "C": 10, "O": 55, "H": 30}, "density_g_per_cm3": 1.81, "median_gap_at_Γ_eV": {"r²SCAN+rVV10": 6.2, "rev-vdW-DF2": 5.37, "PBE0-D3(BJ)": 8.0, "r²SCAN": 6.34}}, "definitions": "A cell's path is the lowest that was found on which the gas can go on without end, in any one direction, through the periodic film. A window is a narrow place between two voids, and a top is a maximum of the energy along a path. The barrier to permeation is the highest top's energy minus the free gas's, and is negative where the whole path lies below that. The barrier to diffusion is that top's energy minus the cell's lowest site's, for a gas that has come to equilibrium among the sites. The gas has to stay whole, with no new covalent bond, though it may bind to a metal's ion, and H₂O, NH₃, HF and H₂ to any cation. Nothing here includes pinholes, cracks, grain boundaries, pores wider than a cell or transport after a reaction, any of which can carry far more in a real film. The potential searched the windows, dropping any hop in which the gas reacts, and it alone shows that a path joins up. DFT converged those of its tops that could be the highest, and their rivals, and then relaxed to both sides of the highest. A ring is a loop of the film's bonds at that top. The gas is followed in straight lines from the top to the minima on both sides, and may cross the smallest ring well before or after the top, which counts only if that ring is still whole. A larger ring is also named if one was found around the gas at the top. A top's lowest vibration is taken for the one along the path, and is left out. The gas's vibrations are harmonic, with the film held. One whose force constant is negative or under 0.05 eV/Å² is listed as soft, and is raised to that wherever it's used. The film's strain energy is that of its atoms as they stand, with the gas taken away, minus the relaxed film's. Two of the film's atoms count as bonded up to 0.33 Å beyond their covalent radii's sum, but not a metal to a metal, Si or Ge, nor two cations that only share an edge. A bond is listed as broken or made only if their distance also changes by more than 0.5 Å.", "cells_with_a_value": 5, "doubts": ["Some of these results are doubtful; see the notes after them."], "median_barrier_to_permeation_eV": {"r²SCAN+rVV10": 0.11, "rev-vdW-DF2": 0.14, "PBE0-D3(BJ)": 0.11, "r²SCAN": 0.15}, "methods_with_dispersion_agree_on_that": {"on_the_sign": true, "spread_eV": 0.03, "as_a_percent_of_r²SCAN+rVV10's": 27}, "median_barrier_to_diffusion_eV": {"r²SCAN+rVV10": 0.15, "rev-vdW-DF2": 0.19, "PBE0-D3(BJ)": 0.16, "r²SCAN": 0.15}, "r²SCAN+rVV10's_medians_with_the_gas's_zero-point_energy_eV": {"permeation": 0.14, "diffusion": 0.17}, "rough_permeability": {"about": "By transition-state theory at each cell's highest top alone: (kT/h) × (q_top/q_gas) × exp(−E/kT) × L²/(3V) ÷ RT. E is the barrier to permeation with no zero-point energy, L the path's repeat and V the cell's volume. q_top is the partition function of the gas's vibrations there, less the lowest, and q_gas the free ideal gas's in a unit volume, both from the bottoms of their wells. Every method takes r²SCAN+rVV10's vibrations. For a dilute gas, the flux through a film is this times the difference in pressure, divided by the thickness. It leaves out other paths and tops, tunnelling, the film's own motion and any change in the film on heating. It's therefore uncertain by a power of ten at best, and by many where the barrier is high, the film is cold or the cells differ.", "median_log10_of_mol_per_m_s_Pa": {"25 °C": {"r²SCAN+rVV10": -14.9, "rev-vdW-DF2": -15.3, "PBE0-D3(BJ)": -14.9, "r²SCAN": -15.6}, "200 °C": {"r²SCAN+rVV10": -14.1, "rev-vdW-DF2": -14.3, "PBE0-D3(BJ)": -14.1, "r²SCAN": -14.5}, "400 °C": {"r²SCAN+rVV10": -13.6, "rev-vdW-DF2": -13.8, "PBE0-D3(BJ)": -13.6, "r²SCAN": -13.9}}, "r²SCAN+rVV10's_in_each_cell": {"25 °C": [-14.2, -13.4, -17.0, -14.9, -16.2], "200 °C": [-13.8, -13.1, -15.5, -14.1, -15.0], "400 °C": [-13.5, -12.9, -14.7, -13.6, -14.4]}}, "by_cell": {"cell 1": {"search": "The potential tried 73 windows and relaxed 34 hops among 32 sites, in 5,762 force calls. The path repeats after 12.0 Å. DFT was run at 5 of its 6 tops, and at 0 of rival paths.", "highest_top": {"energy_above_the_free_gas_eV": {"r²SCAN+rVV10": 0.06, "rev-vdW-DF2": 0.07, "PBE0-D3(BJ)": 0.06, "r²SCAN": 0.1}, "r²SCAN+rVV10": {"it_is": "the highest of a few structures that were relaxed across the path, as no saddle converged near the proposed one", "zero-point_energy_above_the_free_gas's_eV": 0.03, "gas's_wavenumbers_per_cm": [240, 270], "nearest_contacts_Å": "He···H 2.21, He···O 2.64, He···O 2.68, He···O 2.70, He···H 2.71, He···H 2.80", "gas's_Bader_charge": -0.02, "from_its_centre_to_the_untouched_film's_nearest_atom_Å": 2.13, "film's_largest_move_Å": "H 0.15", "film's_strain_energy_eV": 0.01, "film's_bonds_changed": "none", "film's_atoms_within_4_Å_of_that_centre": "H -1.23 -0.94 1.58; O 0.42 2.60 -0.20; O 1.20 -1.16 -2.09; O -0.34 -2.62 -0.54; H -2.00 0.63 1.72; H 2.17 0.84 1.55; O 2.25 1.14 -1.40; C -2.15 -0.43 1.88; Si 1.48 0.35 -2.57; O -2.18 2.15 -0.28; O 0.07 1.04 -2.90; Si 2.02 2.33 -0.32; Si -1.00 2.98 0.45; H -2.95 -0.78 1.22; Si 0.64 -2.64 -1.84; C 2.69 1.77 1.30; O -0.97 2.65 2.04; Si -1.59 -3.59 -0.13"}}, "barrier_to_diffusion_eV": {"r²SCAN+rVV10": 0.09, "rev-vdW-DF2": 0.12, "PBE0-D3(BJ)": 0.11, "r²SCAN": 0.1}, "the_step_across_that_top_in_r²SCAN+rVV10": {"gas's_move_Å": 5.1, "film's_largest_move_Å": 0.1, "smallest_ring_found_that_the_gas_passes_through": "Si₉O₉", "top_above_the_minima_on_its_two_sides,_at_the_relaxations'_settings_eV": [0.08, 0.06]}}, "cell 2": {"search": "The potential tried 74 windows and relaxed 36 hops among 23 sites, in 6,211 force calls. The path repeats after 12.1 Å. DFT was run at 4 of its 4 tops, and at 12 of rival paths.", "highest_top": {"energy_above_the_free_gas_eV": {"r²SCAN+rVV10": 0.04, "rev-vdW-DF2": 0.03, "PBE0-D3(BJ)": 0.01, "r²SCAN": 0.06}, "r²SCAN+rVV10": {"it_is": "a converged saddle", "zero-point_energy_above_the_free_gas's_eV": 0.02, "gas's_wavenumbers_per_cm": [110, 210], "nearest_contacts_Å": "He···H 2.19, He···H 2.34, He···H 2.57, He···H 2.71, He···H 2.94, He···C 3.05", "gas's_Bader_charge": -0.01, "from_its_centre_to_the_untouched_film's_nearest_atom_Å": 2.08, "film's_largest_move_Å": "H 0.20", "film's_strain_energy_eV": 0.01, "film's_bonds_changed": "none", "film's_atoms_within_4_Å_of_that_centre": "H 0.02 -1.90 1.09; H -0.97 2.10 -0.33; H 1.97 0.66 -1.52; H 0.65 1.77 -1.94; H -1.74 1.02 2.13; C 1.52 1.24 -2.33; H -0.92 -0.36 2.89; C -1.98 2.32 -0.70; H -2.68 1.62 -0.24; C -0.23 -2.77 1.70; H 1.17 0.53 -3.10; H -1.99 2.15 -1.78; C -1.61 0.47 3.07; H 1.02 -2.26 -2.55; H -1.31 -2.80 1.85; H 3.47 0.70 1.28; H 0.24 -2.65 2.68"}}, "barrier_to_diffusion_eV": {"r²SCAN+rVV10": 0.07, "rev-vdW-DF2": 0.08, "PBE0-D3(BJ)": 0.06, "r²SCAN": 0.07}, "the_step_across_that_top_in_r²SCAN+rVV10": {"gas's_move_Å": 5.3, "film's_largest_move_Å": 0.2, "smallest_ring_found_that_the_gas_passes_through": "our search found none, but can miss a large one", "top_above_the_minima_on_its_two_sides,_at_the_relaxations'_settings_eV": [0.05, 0.07]}}, "cell 3": {"search": "The potential tried 74 windows and relaxed 42 hops among 39 sites, in 13,685 force calls. The path repeats after 12.2 Å. DFT was run at 1 of its 7 tops, and at 5 of rival paths.", "highest_top": {"energy_above_the_free_gas_eV": {"r²SCAN+rVV10": 0.22, "rev-vdW-DF2": 0.24, "PBE0-D3(BJ)": 0.2, "r²SCAN": 0.25}, "r²SCAN+rVV10": {"it_is": "a converged saddle", "zero-point_energy_above_the_free_gas's_eV": 0.04, "gas's_wavenumbers_per_cm": [170, 420], "nearest_contacts_Å": "He···H 2.09, He···H 2.37, He···O 2.43, He···H 2.49, He···O 2.49, He···C 2.57", "gas's_Bader_charge": -0.02, "from_its_centre_to_the_untouched_film's_nearest_atom_Å": 1.78, "film's_largest_move_Å": "H 0.36", "film's_strain_energy_eV": 0.06, "film's_bonds_changed": "none", "film's_atoms_within_4_Å_of_that_centre": "H -0.36 -0.35 -2.02; H 1.39 -0.52 -1.85; O -0.89 1.32 1.84; H -1.14 1.82 -1.26; O 0.79 -0.72 2.25; C 0.50 -0.93 -2.34; H 0.37 -1.96 -1.99; Si 0.27 0.73 2.79; H -3.31 -0.33 0.74; Si 2.13 -1.64 2.20; C -1.18 2.52 -2.10; O 3.24 -1.15 1.11; H -0.16 2.63 -2.49; O 1.58 1.70 2.79; Si -2.50 1.50 2.17; C -3.40 -0.05 1.80; H -3.00 -0.88 2.40; H -1.80 2.09 -2.89"}}, "barrier_to_diffusion_eV": {"r²SCAN+rVV10": 0.25, "rev-vdW-DF2": 0.29, "PBE0-D3(BJ)": 0.24, "r²SCAN": 0.25}, "the_step_across_that_top_in_r²SCAN+rVV10": {"gas's_move_Å": 5.2, "film's_largest_move_Å": 0.1, "smallest_ring_found_that_the_gas_passes_through": "Si₁₁O₁₁", "top_above_the_minima_on_its_two_sides,_at_the_relaxations'_settings_eV": [0.23, 0.24]}}, "cell 4": {"search": "The potential tried 74 windows and relaxed 32 hops among 40 sites, in 7,846 force calls. The path repeats after 16.9 Å. DFT was run at 1 of its 6 tops, and at 0 of rival paths.", "highest_top": {"energy_above_the_free_gas_eV": {"r²SCAN+rVV10": 0.11, "rev-vdW-DF2": 0.14, "PBE0-D3(BJ)": 0.11, "r²SCAN": 0.15}, "r²SCAN+rVV10": {"it_is": "the highest of a few structures that were relaxed across the path, as no saddle converged near the proposed one", "zero-point_energy_above_the_free_gas's_eV": 0.03, "gas's_wavenumbers_per_cm": [200, 340], "nearest_contacts_Å": "He···H 2.14, He···H 2.42, He···H 2.44, He···H 2.55, He···O 2.57, He···H 2.61", "gas's_Bader_charge": -0.02, "from_its_centre_to_the_untouched_film's_nearest_atom_Å": 1.97, "film's_largest_move_Å": "O 0.24", "film's_strain_energy_eV": 0.03, "film's_bonds_changed": "none", "film's_atoms_within_4_Å_of_that_centre": "H -0.57 2.05 0.26; H 1.37 1.50 -1.31; H -0.29 1.44 -1.95; H 0.87 0.19 -2.39; O -0.05 -2.35 1.05; H 2.17 -1.14 -0.87; C 0.77 1.26 -2.19; O -0.83 -0.37 2.63; Si -1.29 -1.68 1.82; O -2.40 -1.26 0.75; H 1.03 -2.09 -1.85; C 1.83 -2.15 -1.10; C -0.62 2.96 0.86; Si 1.25 -3.05 0.39; O 0.89 1.57 2.87; O -3.32 0.73 -0.71; H -1.61 2.99 1.34; Si 0.18 0.35 3.64; Si -3.58 -0.81 -0.22; Si 0.69 3.00 2.13; H -0.55 3.81 0.17"}}, "barrier_to_diffusion_eV": {"r²SCAN+rVV10": 0.15, "rev-vdW-DF2": 0.19, "PBE0-D3(BJ)": 0.16, "r²SCAN": 0.15}}, "cell 5": {"search": "The potential tried 74 windows and relaxed 39 hops among 34 sites, in 14,203 force calls. The path repeats after 11.5 Å. DFT was run at 3 of its 5 tops, and at 9 of rival paths.", "highest_top": {"energy_above_the_free_gas_eV": {"r²SCAN+rVV10": 0.17, "rev-vdW-DF2": 0.19, "PBE0-D3(BJ)": 0.15, "r²SCAN": 0.2}, "r²SCAN+rVV10": {"it_is": "a converged saddle", "zero-point_energy_above_the_free_gas's_eV": 0.03, "gas's_wavenumbers_per_cm": [220, 320], "nearest_contacts_Å": "He···H 2.15, He···H 2.23, He···H 2.47, He···O 2.51, He···H 2.63, He···C 2.73", "gas's_Bader_charge": -0.02, "from_its_centre_to_the_untouched_film's_nearest_atom_Å": 1.6, "film's_largest_move_Å": "H 0.63", "film's_strain_energy_eV": 0.07, "film's_bonds_changed": "none", "film's_atoms_within_4_Å_of_that_centre": "H 0.31 -1.17 -1.77; H -1.10 1.78 -0.77; H 1.73 -1.57 -0.79; O 0.10 0.29 2.49; H -0.38 2.51 0.68; C 1.33 -1.56 -1.81; C -0.66 2.70 -0.36; O -1.60 -1.59 1.72; Si -1.39 -0.31 2.68; H 0.25 2.92 -0.94; O -2.46 0.83 2.27; Si 1.60 0.16 3.08; O 2.37 -1.12 2.45; H 1.28 -2.59 -2.16; O 2.89 0.82 -2.36; Si 2.39 -0.60 -2.96; H 2.39 3.00 -0.32; O 2.43 1.48 2.65"}}, "barrier_to_diffusion_eV": {"r²SCAN+rVV10": 0.2, "rev-vdW-DF2": 0.24, "PBE0-D3(BJ)": 0.19, "r²SCAN": 0.21}, "the_step_across_that_top_in_r²SCAN+rVV10": {"gas's_move_Å": 5.1, "film's_largest_move_Å": 0.1, "smallest_ring_found_that_the_gas_passes_through": "Si₁₃O₁₃", "top_above_the_minima_on_its_two_sides,_at_the_relaxations'_settings_eV": [0.16, 0.2]}}}, "notes_on_the_results": {"doubts": ["The relaxations from the two sides of cell 4's highest top ended in about the same place, so DFT hasn't shown what it joins."]}, "run_times": ["r²SCAN+rVV10 relaxation and vibrations of the free gas, in VASP (1 atoms): 45 s on 16 vCPUs (AMD EPYC).", "single points in r²SCAN+rVV10, then rev-vdW-DF2, then r²SCAN, then PBE0-D3(BJ), in VASP, 16 runs (1 to 126 atoms): 185 to 1,964 s each on 16 vCPUs (AMD EPYC, Intel Xeon).", "r²SCAN+rVV10 relaxation of the film alone, in VASP, 5 runs (125 atoms): 247 to 496 s each on 16 vCPUs (AMD EPYC, Intel Xeon).", "the search for sites and paths with the learned potential PET-MAD-S 1.6, 5 runs (126 atoms): 868 to 3,494 s each on 16 vCPUs (AMD EPYC, Intel Xeon).", "r²SCAN+rVV10 relaxation of the gas at a site, in VASP, 20 runs (126 atoms): 128 to 476 s each on 16 vCPUs (AMD EPYC, Intel Xeon).", "r²SCAN+rVV10 search for the saddle at a top, in VASP, 40 runs (126 atoms): 263 to 1,315 s each on 16 vCPUs (AMD EPYC, Intel Xeon).", "r²SCAN+rVV10 relaxations from both sides of the highest top, in VASP, 5 runs (126 atoms): 992 to 1,623 s each on 16 vCPUs (AMD EPYC, Intel Xeon).", "single points in r²SCAN+rVV10, in VASP, 10 runs (125 atoms): 234 to 609 s each on 16 vCPUs (AMD EPYC, Intel Xeon).", "r²SCAN+rVV10 vibrations of the gas in the held film, in VASP, 10 runs (126 atoms): 281 to 485 s each on 16 vCPUs (AMD EPYC)."]}